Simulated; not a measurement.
{"formula": "Ni3Ge", "space_group": "Fm-3m", "property": "orbital make-up of the electronic states", "method": {"name": "r²SCAN, with Löwdin's projections of the states", "program": "our DFT code", "known_error": "In our tests on 61 crystals, our DFT code and VASP agreed within 0.05 eV on a centre and 1 point on a share nine times in ten, but another choice of orbitals often changes a share by 10 to 60% of itself, and typically moves a centre by 0.1 eV, or by 0.3 for an early metal's d and 0.7 for a metal's p."}, "notes": ["Our DFT code projects the states on free atoms' orbitals, made orthogonal by Löwdin's method, and our own script averages over energy, so counts and shares are approximate.", "A shell's centre is the mean energy of the middle 80% of its filled states, over all its element's atoms, and its marks are the means around their 10% and 90% points. Its count includes its share of the bonds, so a formally empty shell has one too.", "Energies are from the Fermi level, and states are counted down to −12 eV, or −17 for Ge 4s and Ge 4p. A shell may have gaps between its marks, so its centre is a mean and needn't be a level. Weight in a distant band can pull a mark far out, and the centre too.", "Densities of states are of both spins, and are converged to about 5%, except beside narrow peaks and in dips. Those at the Fermi level are averaged over about 0.1 eV, so beside a steep edge they take in its tail.", "The rest of the states lies in shells that aren't named, such as most elements' outer s, or in no orbital, as between the atoms. Most metals' empty p shells aren't projected on, so their neighbours' counts and shares take in part of that weight."], "structure": {"cell": {"a": 5.617}, "sites": [["Ni", "4a", 0, 0, 0], ["Ni", "8c", 0.25, 0.25, 0.25], ["Ge", "4b", 0.5, 0.5, 0.5]], "relaxed_in": "r²SCAN", "starting_structure": "a calculated one from the Open Quantum Materials Database"}, "values": {"filled_shells": {"Ni 3d": {"electrons_per_atom": 8.9, "centre_eV": -1.95, "lower_mark_eV": -4.0, "upper_mark_eV": -0.6}, "Ge 4s": {"electrons_per_atom": 1.4, "centre_eV": -10.23, "lower_mark_eV": -11.7, "upper_mark_eV": -5.6}, "Ge 4p": {"electrons_per_atom": 3.2, "centre_eV": -4.93, "lower_mark_eV": -7.0, "upper_mark_eV": -2.1}}, "states_at_the_fermi_level_per_eV_per_atom": 0.66, "mean_states_per_eV_per_atom_in_ranges_from_the_fermi_level": {"−1.5 to 0 eV": 1.8, "−0.3 to 0 eV": 0.81, "0 to 0.3 eV": 0.58, "0 to 1.5 eV": 0.42}, "shares_at_the_fermi_level_percent": {"Ni 3d": 80, "Ge 4p": 12, "Ge 4s": 2, "the rest": 7}, "states_at_the_fermi_level_per_eV_per_atom_of_its_element": {"Ni 3d": 0.71, "Ge 4s": 0.042, "Ge 4p": 0.31}}, "ground_state": {"method": "r²SCAN", "program": "our DFT code", "energy_above_hull_meV_per_atom": 77, "magnetic_order": "none"}, "notes_on_the_results": {"notes": ["Within 1.5 eV of the Fermi level the density of states, per eV and atom and averaged over about 0.1 eV, is highest (4.89) at −0.80 eV. It stays above half of that from −0.97 to −0.63 eV. Within 1.5 eV of the Fermi level it is lowest (0.30) at the upper end of that range.", "The remaining notes are on the crystal's structure and ground state.", "The crystal lies 77 meV per atom above another structure of this formula, one from the Materials Project in space group Pm-3m."]}, "run_times": {"this_property": ["Our DFT code, r²SCAN single point with density of states (4 atoms, 11×11×11 k-mesh, 20×20×20 k-mesh for the density of states): 15 s on 4 vCPUs (Intel Xeon)."]}}